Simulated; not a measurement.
{"formula": "FeTi3S6", "space_group": "R-3", "property": "magnetic moments under pressure", "method": {"name": "r²SCAN, from cells of slightly less and more volume with the shape and atoms relaxed, at 0 K", "program": "dft", "known_error": "In our tests of r²SCAN on three strongly magnetic metals, the net moment's fall with pressure was within 12% of the measured one in two of them, but three times too small in YFe₂, and in 29 crystals whose d ln m/d ln V was 1 or more, another meta-GGA found no magnetic order in half, and typically differed by a factor of two in the rest."}, "notes": ["The remaining notes are on the crystal's structure and ground state.", "Without a U, r²SCAN can turn an insulating sulfide or selenide with moments into a metal, as r²SCAN did GaV₄S₈ in our tests, though most such metals had no gap in HSE06 either.", "r²SCAN can give a metal moments that are too large, or that the real one lacks, and can choose the wrong order."], "caution": "The crystal's structure or ground state is in some doubt; see the notes after the results.", "values": {"log_moment_slope_with_log_volume": 1.4, "hydrostatic_bulk_modulus_GPa": 66.9}, "structure": {"cell": {"a": 5.967, "c": 17.126}, "sites": [["Fe", "3a", 0, 0, 0], ["Ti", "3b", 0, 0, 0.5], ["Ti", "6c", 0, 0, 0.1671], ["S", "18f", 0.0018, 0.3342, 0.0834]], "relaxed_in": "r²SCAN", "starting_structure": "a calculated one from the Alexandria database"}, "ground_state": {"method": "r²SCAN", "program": "dft", "energy_above_hull_meV_per_atom": 0, "magnetic_order": "ferrimagnetic"}, "notes_on_the_results": {"notes": ["With 2% less and more volume (steps of 0.02 in ln V), and the shape and atoms relaxed, in the same magnetic order, the pressure changes by +1.40 and −1.28 GPa, which is a bulk modulus of 66.9 GPa. Each 1% of volume changes a by 0.30% and c by 0.40%.", "The integral of the spin density's size, which is 0.54 μB per atom, changes by −2.62% when squeezed and by +2.98% when stretched, so d ln m/d ln V is 1.40. The net moment changes by +0.049 and −0.074 μB per formula unit.", "The remaining notes are on the crystal's structure and ground state.", "Learned potentials relaxed some other structures of this formula and put them higher, and DFT didn't calculate them, so one may still be lower."]}, "run_times": {"this_property": ["r²SCAN relaxation in a fixed cell, 5 runs (10 atoms, 648 k-points, spin-polarised): from 18 s (1 step) to 53 s (4 steps) on 16 vCPUs (Intel Xeon), summing to 3.0 min."]}}